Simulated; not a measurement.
{"formula": "Zn2Ga7Al2", "space_group": "C2/m", "property": "optical response and colour of a metal", "method": {"name": "r²SCAN", "program": "dft", "known_error": "In our tests on 21 metals, its reflectance near 633 nm missed the measured one by 4 percentage points in the median, but by 19 to 28 in copper, TiN and AuAl₂, and in an earlier test by 38 in VN."}, "notes": ["The spectrum is that of independent particles, without local fields or spin–orbit coupling. The free electrons' damping isn't calculated, but taken as 0.1 eV. The transitions between bands are smeared by 0.1 eV, and their lifetimes, which would smooth peaks and dips, are left out.", "A reflectance is a flat surface's at normal incidence, and the colour is that of its mirror reflection in daylight. They and ε are means over polarisations. The film is free-standing and has that mean ε, and the sunlight is AM1.5G. The sphere is far smaller than the wavelength, and a value for a range is a mean over photon energy.", "The lowest plasmon is taken as the first energy at which ε₁ rises through zero with an ε₂ under 2, or under 5 if that zero is sharp. The strongest peak of energy loss can lie far higher. Over 8 eV ε₁ often grazes zero, so the plasmon can be many eV wide, and another zero could have counted. Its energy hasn't been tested against measurement."], "caution": "The crystal's structure or ground state is in some doubt; see the notes after the results.", "values": {"unscreened_plasma_energy_of_free_electrons_eV": 7.44, "least_unscreened_plasma_energy_over_polarisations_eV": 6.37, "polarisation_of_plasmon_and_onset": "in the direction in which the crystal conducts best", "lowest_plasmon_eV": 13.68, "interband_onset_eV": null, "reflectance_percent": {"450 nm": 87, "550 nm": 86, "633 nm": 86, "650 nm": 86}, "permittivity_at_633_nm": {"ε1": -47, "ε2": 31}, "interband_ε2": {"0.5 eV": 197, "0.75 eV": 144, "1 eV": 109, "1.25 eV": 76, "1.5 eV": 57, "2 eV": 28, "3 eV": 8.6, "5 eV": 1.8}, "plasmonic_quality_−ε1/ε2_at_633_nm": 1.5, "colour_CIELAB": {"L*": 94, "a*": 0, "b*": 0, "C*": 0}, "sunlight_absorbed_by_an_opaque_piece_percent": 14, "daylight_through_a_10_nm_film_percent": 9, "width_of_hyperbolic_range_eV": 0.0, "absorption_of_a_small_sphere_in_water_um2_per_um3": {"400 to 700 nm": 3.8, "700 to 1350 nm": 1.2}, "mean_interband_ε2_from_800_to_2500_nm": 110}, "structure": {"cell": {"a": 8.825, "b": 10.418, "c": 4.688, "beta": 114.83}, "sites": [["Zn", "4i", 0.158, 0, 0.6043], ["Ga", "2a", 0, 0, 0], ["Ga", "4i", 0.3427, 0, 0.2667], ["Ga", "8j", 0.166, 0.3005, 0.1495], ["Al", "4h", 0, 0.2491, 0.5]], "relaxed_in": "r²SCAN", "starting_structure": "a calculated one from the Alexandria database"}, "ground_state": {"method": "r²SCAN", "program": "dft", "energy_above_hull_meV_per_atom": 125, "magnetic_order": "none"}, "notes_on_the_results": {"notes": ["The free electrons' plasma energy is 7.44 eV (8.7 at 46° from c, 7.0 at 21° from a and 6.4 along b). The plasmon is given for light polarised in the direction in which the crystal conducts best. With the transitions between bands, the lowest plasmon lies at 13.68 eV, where that polarisation's ε₁ rises through zero and ε₂, with the free electrons' part, is 0.17.", "For light polarised in the direction in which the crystal conducts best, the ε₂ of the transitions between bands is already over 1 at 0.3 eV, the lowest energy that is looked at, so no onset is given. A clear window, in which it stays under 1 just above the plasmon, is looked for only where the plasmon lies under 5 eV.", "At 633 nm, depending on the polarisation, the reflectance runs from 82 to 92%, a contrast of 10 points.", "The absorption of a small sphere of it in water has no strong, clear peak between 0.5 and 5 eV, but rises to 43 μm² per μm³ by 5 eV. The sphere's plasmon needs ε₁ near −3.5 and a small ε₂.", "The remaining notes are on the crystal's structure and ground state.", "Started from a learned potential's guess instead, DFT relaxes the crystal into another form, with space group C2/m and 18.12 Å³ per atom, which is 6 meV per atom lower, and which the energy above the hull doesn't count."]}, "run_times": {"this_property": ["r²SCAN single point with independent-particle optics (11 atoms, 324 k-points, 121 bands, k·p interpolation between the k-points): 85 s on 16 vCPUs (Intel Xeon)."]}}